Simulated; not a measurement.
{"formula": "CaSn5", "space_group": "P6/mmm", "property": "relaxed structure and formation energy", "method": {"name": "r²SCAN", "program": "dft", "known_error": "On alloys and other crystals with few anions or none in our tests, it missed measured formation enthalpies by 0.05 eV per atom and volumes by 1.5% on average. Its competing phases and elements may have used any of our builds. Put on one zero, their energies agreed within 0.13 meV per atom in nine of ten, but about one magnetic run in fifty ended in another state."}, "notes": ["A learned potential took the relaxation's first steps, and DFT finished it. No distortion of lower symmetry was looked for, except any that an order of spins or orbitals brings, so the crystal may be unstable against one.", "The values with spin–orbit coupling rest on a further run, with no atom moved. All the others leave it out.", "The hull is built from a list of measured and predicted phases of these elements, in the same method. Most of those were relaxed by a learned potential and then loosely by DFT, which in a few left the potential's cell as it was.", "The states at the Fermi level are averaged over about 0.1 eV.", "A label such as Sn1 counts that element's sites, in the structure's order.", "The formation energy is relative to fcc Ca and grey Sn.", "Our list of phases has no other structure of this formula, so none was compared.", "r²SCAN puts grey tin, the reference for Sn, about 0.1 eV per atom too far below white tin, the metal (against the real difference in Mehl et al., arXiv:2010.07168). So a metal's formation energy can be about 0.1 eV too high for each Sn atom, as our fit to measured intermetallics also finds, with a wide scatter. That changes its energy above the hull only where elemental Sn is a competing phase."], "values": {"formation_energy_eV_per_atom": -0.151, "energy_above_hull_meV_per_atom": 123, "cohesive_energy_eV_per_atom": 3.22, "band_gap_eV": 0.0, "states_at_fermi_level_per_eV_per_atom": 0.44, "unenhanced_sommerfeld_coefficient_mJ_per_K2_per_mol_of_atoms": 1.03, "density_g_per_cm3": 6.43, "volume_Å3_per_atom": 27.26, "magnetic_order": "none", "formation_energy_with_spin_orbit_eV_per_atom": -0.15, "band_gap_with_spin_orbit_eV": 0.0, "states_at_fermi_level_with_spin_orbit_per_eV_per_atom": 0.44, "dimensions_of_bonding": 3, "is_polar": false, "nearest_neighbours_Å": {"Sn–Sn": 3.03, "Ca–Sn": 3.23}, "neighbours": {"Ca": "14 Sn (2 at 3.23 and 12 at 3.56 Å)", "Sn1": "2 Ca at 3.23 Å and 12 Sn at 3.47 Å", "Sn2": "8 Sn at 3.03 to 3.47 Å and 3 Ca at 3.56 Å"}, "lowest_mixture_of_other_formulas": [{"formula": "CaSn2", "space_group": "R-3m", "share_of_atoms": 0.5, "formation_energy_eV_per_atom": -0.548, "structure_is_by_analogy": true}, {"formula": "Sn", "share_of_atoms": 0.5}], "energy_above_that_mixture_meV_per_atom": 123}, "structure": {"cell": {"a": 5.406, "c": 6.462}, "sites": [["Ca", "1a", 0, 0, 0], ["Sn", "1b", 0, 0, 0.5], ["Sn", "4h", "1/3", "2/3", 0.2655]], "relaxed_in": "r²SCAN", "before_relaxation": {"source": "a calculated one from the Alexandria database", "space_group": "P6/mmm", "cell": {"a": 5.449, "c": 6.475}, "sites": [["Ca", "1a", 0, 0, 0], ["Sn", "1b", 0, 0, 0.5], ["Sn", "4h", "1/3", "2/3", 0.2647]]}}, "notes_on_the_results": {"notes": ["The relaxed crystal is itself among the listed phases, one built by analogy with a form of BaSn₅.", "No moments survive from a start with parallel spins."]}, "run_times": {"relaxation_and_ground_state": ["The learned potential PET-MAD, first guess at the structure, which DFT may not use (6 atoms): 8 s on 4 vCPUs (AMD EPYC).", "r²SCAN single point, 4 runs (6 atoms): from 6 s (294 k-points, light settings) to 12 s (648 k-points) on 4 vCPUs (AMD EPYC), summing to 35 s.", "r²SCAN relaxation (6 atoms, 294 k-points, 5 steps): 12 s on 4 vCPUs (AMD EPYC).", "r²SCAN relaxation (6 atoms, 648 k-points, 4 steps): 7 s on 16 vCPUs (AMD EPYC).", "r²SCAN single point with band energies (6 atoms, 384 k-points, bands at 114 k-points): 11 s on 4 vCPUs (AMD EPYC).", "r²SCAN single point with density of states (6 atoms, 135 k-points, 1,080-point k-mesh for the density of states): 11 s on 4 vCPUs (AMD EPYC).", "r²SCAN+SOC single point with density of states (6 atoms, 135 k-points, 1,080-point k-mesh for the density of states): 11 s on 16 vCPUs (AMD EPYC).", "Together these used 9.9 vCPU-minutes."]}}